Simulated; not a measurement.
{"material": "amorphous Ag₂₁Te₇₉", "nominal_atomic_percent": {"Ag": 21.0, "Te": 79.0}, "how_its_cells_were_made": "The learned potential PET-MAD-S 1.6 cooled 6 melts of about 100 atoms (starting temperature 800 to 900 K) at 6.1 to 7 K/ps, under 1 GPa and with its pressure corrected to DFT's, to 45% of their starting temperature, and then to 300 K in a few ps. VASP, in r²SCAN+rVV10 without spin, then relaxed each glass's atoms and volume at 0 K. The melts were cooled under a load, which was chosen to bring six trial glasses near their measured densities. So fast a quench leaves more disorder than a real glass has, and the composition may really crystallise or unmix.", "cells": 6, "density": {"method": "The volume that VASP's r²SCAN+rVV10 gave after the learned potential's quench.", "known_error": "It was about 4% under the measured density in 32 chalcogenide glasses and films.", "g_per_cm3": 6.54}, "thermal_conductivity": {"method": "Calculated by the harmonic theory of Allen and Feldman, in r²SCAN+rVV10 without spin, by our plane-wave PAW DFT code. That relaxed each cell's atoms again at its volume, to 0.003 eV/Å, and found its force constants by perturbation theory, at 420 eV and Γ. They were interpolated to 4×4×4 wavevectors. The long-ranged forces of the Born charges are left out in every cell, where the filled and empty levels at that k-point, which may be a defect's, lie within 0.5 eV, and the levels there are smeared by 0.05 eV. A mode's diffusivity sums its couplings to the others by the heat flux, and we gave that sum's delta function a Gaussian's standard deviation of 0.25 to 0.28 meV, which is four spacings of the lower half of the modes. The modes have Bose–Einstein statistics, and the structure is frozen at every temperature. Anharmonicity, the long free paths of sound waves, any electrons' heat and a film's interfaces are left out.", "known_error": "It usually reads low, and it failed its check on changes. For about 35 chalcogenide glasses and films at room temperature, it gave a median of about 0.75 of the measured value, and 0.6 to 1.15 for eight in ten. Most bulk selenides read about 0.7, as did Ge₂Sb₂Te₅, the best-measured film, while one laboratory's films and two Te-rich glasses mostly read high. It followed the changes among bulk Ge–Ga–Se glasses, but among like tellurides it did worse than assuming none. Other temperatures are unchecked, and many such glasses soften or crystallise below 600 K.", "numerical_tests": "In tests on about ten chalcogenide cells, another k-point moved the value at 300 K by up to 4%, and the recommended 500 eV by about 1% at most. Leaving out the Born charges' forces lowered it by 2 to 6%. VASP's force constants, with our own sum, gave 7% more in one cell. Twice the atoms moved GeSe₂'s by −1 ± 3%.", "cautions": ["Some of these results are doubtful; see the notes after them."], "at_300_k_w_per_m_k": 0.177, "its_standard_error_over_the_cells": 0.006, "by_cell_at_300_k_w_per_m_k": {"1": 0.191, "2": 0.165, "3": 0.194, "4": 0.185, "5": 0.154, "6": 0.171}, "thermal_diffusivity_at_300_k_mm2_per_s": 0.136, "by_temperature_w_per_m_k": {"100 K": 0.166, "150 K": 0.173, "200 K": 0.175, "250 K": 0.176, "300 K": 0.177, "400 K": 0.177, "500 K": 0.178, "600 K": 0.178}, "notes_on_the_results": {"cautions": ["In cells 1, 2 and 3, some interpolated modes away from Γ are imaginary, and are left out."]}}, "minimum_thermal_conductivity": {"method": "Cahill and Pohl's formula, for comparison, with the speeds of sound from Voigt's averages of VASP's r²SCAN+rVV10 elastic constants. For those a learned potential proposed how the ions follow a strain.", "known_error": "It reads high. For about 35 chalcogenides, the value at 300 K was a median 1.3 times the measured one, and 1.1 to 2.1 for eight in ten. Such cells' Young's moduli average about 14% under the measured ones, so the speeds are probably a little low.", "longitudinal_and_transverse_speeds_km_per_s": [2.51, 1.27], "at_300_k_w_per_m_k": 0.28, "at_high_temperature_w_per_m_k": 0.28}, "thermodynamics": {"method": "Our harmonic sums over the same r²SCAN+rVV10 modes of our DFT code, at constant volume.", "known_error": "They weren't checked against measurements. They leave out anharmonicity, expansion, the glass transition and the configurational entropy.", "heat_capacity_j_per_g_k": {"100 K": 0.175, "150 K": 0.189, "200 K": 0.194, "250 K": 0.197, "300 K": 0.198, "400 K": 0.2, "500 K": 0.201, "600 K": 0.201}, "vibrational_entropy_at_300_k_j_per_k_and_mole_of_atoms": 51.6, "zero_point_energy_mev_per_atom": 15.7}, "vibrations": {"method": "Our sums over the same harmonic r²SCAN+rVV10 modes and Allen–Feldman diffusivities of our DFT code, with the cells pooled. A participation ratio is 1 where all atoms share a mode's energy equally.", "known_error": "They weren't checked against measurements. In four cells of various glasses, VASP's wavenumbers agreed within about 5 cm⁻¹ (root mean square). So small a cell describes the lowest band poorly, and overstates a localised mode's participation ratio.", "columns": ["per cent of the modes", "their mean diffusivity in mm²/s", "per cent of the conductivity at 300 K", "their mean participation ratio at Γ"], "by_wavenumber_per_cm": {"0 to 20": [3.4, 0.483, 12.3, 0.37], "20 to 40": [14.3, 0.25, 26.6, 0.49], "40 to 60": [17.9, 0.186, 24.8, 0.51], "60 to 80": [14.4, 0.135, 14.4, 0.44], "80 to 100": [12.7, 0.095, 8.9, 0.35], "100 to 120": [12.5, 0.076, 6.9, 0.33], "120 to 140": [11.2, 0.047, 3.8, 0.26], "140 to 160": [10.0, 0.028, 2.0, 0.18], "160 to 180": [3.7, 0.008, 0.2, 0.06]}}, "run_times": ["r²SCAN+rVV10 relaxation, perturbation theory and Allen–Feldman sums in our DFT code, 6 runs (97 to 104 atoms): 4,273 to 6,086 s each on 16 vCPUs (AMD EPYC)."]}